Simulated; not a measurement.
{"formula": "NdC6N9", "space_group": "Cmcm", "property": "refractive index and optical absorption", "method": {"name": "r²SCAN by independent particles, moved to HSE06's gap, without excitons, local fields, phonons or spin–orbit coupling", "program": "our DFT code", "known_error": "We have no test with 4f electrons held in the core, and in our tests on 54 other crystals with direct gaps over 1.2 eV, it missed the refractive index measured below the gap by 3% on average."}, "notes": ["Local fields, which are strong in a molecule or a molecular ion, would lower the index most along its bonds, and can halve the birefringence. The 4f electrons of Nd are held in the core, so every transition from or to them is missing, and the real crystal can absorb light below these onsets.", "The remaining notes are on the crystal's structure and ground state.", "Nd is calculated as trivalent, with its 4f electrons held in the core, so their moment and levels are left out. Its PAW file is pslibrary's, regenerated with an added f projector that was set by agreement with VASP.", "The gap in r²SCAN is usually too narrow, but the 4f levels that are left out, above all Pr's and Tb's, can really lie inside a wide gap, and make the real one narrower still."], "values": {"refractive_index_at_long_wavelengths": 1.8, "electronic_permittivity": 3.23, "refractive_index_at_589_nm": 1.83, "refractive_index_at_589_nm_by_polarisation": {"along a": 2.22, "along b": 1.59, "along c": 1.63}, "birefringence_at_long_wavelengths": 0.583, "birefringence_at_589_nm": 0.632, "abbe_number": 30, "onset_of_direct_absorption_at_1_per_μm_eV": 5.22, "onset_above_band_gap_eV": 0.37, "onset_of_direct_absorption_at_10_per_μm_eV": 5.51, "direct_absorption_at_589_nm_per_μm": 0, "efficiency_of_an_ideal_solar_cell_0.5_μm_thick_by_direct_absorption_percent": 0.0}, "structure": {"cell": {"a": 7.855, "b": 11.582, "c": 10.272}, "sites": [["Nd", "4c", 0, 0.2138, 0.25], ["C", "8g", 0.1425, 0.9144, 0.25], ["C", "16h", 0.1435, 0.3554, 0.5499], ["N", "4c", 0, 0.9713, 0.25], ["N", "8f", 0, 0.3419, 0.011], ["N", "8g", 0.2255, 0.3686, 0.25], ["N", "16h", 0.2218, 0.1361, 0.0964]], "relaxed_in": "r²SCAN", "starting_structure": "a measured one from the Crystallography Open Database"}, "ground_state": {"method": "r²SCAN", "program": "our DFT code", "energy_above_hull_meV_per_atom": 279, "magnetic_order_without_4f_moments": "none"}, "notes_on_the_results": {"notes": ["Every transition is moved up by 0.86 eV, which makes the least direct gap 4.85 eV, as in HSE06. That is also its band gap.", "The transition across r²SCAN's least direct gap, at Γ, is forbidden or nearly so: its Kane energy 2|p|²/m is under 0.01 eV. The first transition at that point whose mean Kane energy is 1 eV or more lies 1.41 eV higher.", "Direct absorption that is under 1 per μm, but can still matter in a thick piece, begins at the least direct gap of 4.85 eV.", "Some polarisation reaches 1 per μm at 5.14 eV, and at 5.28 eV all of them do, a spread of 0.14 eV. By axis, it is first reached at 5.14 eV along a, 5.28 eV along b and 5.16 eV along c.", "Up to 12 eV, the mean ε₂, smoothed by 0.1 eV, has peaks of 4.4 at 6.3 eV, 4.6 at 6.9 eV and 4.1 at 8.4 eV.", "The onsets share the error of HSE06's gap. In our tests on crystals other than halides to which it gave 4 to 6 eV, HSE06 missed 14 measured band gaps by 0.4 eV on average, nearly always too narrow, and 28 edges of absorption by as much, either way."]}, "run_times": {"this_property": ["Our DFT code, HSE06 single point with band energies (32 atoms, 16 k-points, bands at 3 k-points): 2.4 min on 16 vCPUs (AMD EPYC).", "Our DFT code, r²SCAN single point with independent-particle optics (32 atoms, 48 k-points, 189 bands, k·p interpolation between the k-points): 89 s on 4 vCPUs (AMD EPYC).", "Our DFT code, r²SCAN single point with independent-particle optics (32 atoms, 48 k-points, 1 k-point for the optics, 66 empty bands): 31 s on 4 vCPUs (AMD EPYC).", "Together these used 46 vCPU-minutes."]}}